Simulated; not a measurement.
{"formula": "Ba2OTe", "space_group": "Cmcm", "property": "band gap", "method": {"name": "HSE06, without phonons or spin–orbit coupling, but for the values that name the coupling", "program": "dft", "known_error": "In our tests on 150 semiconductors to which it gave 1 to 4 eV, HSE06 missed the measured gap by 0.3 eV on average, and was up to about 1 eV too narrow in ionic ones."}, "notes": ["The change that spin–orbit coupling makes to the gap is from HSE06 made self-consistent with it.", "In our tests on 16 gaps under 4 eV, HSE06 with the coupling was 0.2 eV narrower than measured on average, and it can be 1 eV narrower in an ionic crystal."], "caution": "The crystal's structure or ground state is in some doubt; see the notes after the results.", "structure": {"cell": {"a": 4.503, "b": 15.529, "c": 7.578}, "sites": [["Ba", "4a", 0, 0, 0], ["Ba", "4c", 0, 0.3102, 0.25], ["O", "4c", 0, 0.8896, 0.25], ["Te", "4c", 0, 0.6281, 0.25]], "relaxed_in": "r²SCAN+rVV10", "starting_structure": "a calculated one from the Open Quantum Materials Database"}, "values": {"band_gap_eV": 2.42, "gap_type": "direct", "valence_top_at": "Γ", "conduction_bottom_at": "Γ", "least_direct_gap_eV": 2.42, "band_gap_with_spin_orbit_eV": 2.31, "least_direct_gap_with_spin_orbit_eV": 2.31}, "measured": ["Measured on Ba2TeO (P4/nmm): band gap 2.93 eV (single crystal, optical absorption edge).", "Measured on Ba2OTe (P4/nmm): optical gap 3.0 eV (approximate value).", "Measured on Ba2TeO (P4/nmm): optical gap 2.93 eV (for light polarised perpendicular to c, at an unstated temperature, by optical absorption, on a thin flake of a single crystal)."], "ground_state": {"method": "r²SCAN+rVV10", "program": "dft", "energy_above_hull_meV_per_atom": 92, "band_gap_eV": 1.97, "band_gap_with_spin_orbit_eV": 1.88, "magnetic_order": "none"}, "notes_on_the_results": {"notes": ["The remaining notes are on the crystal's structure and ground state.", "The crystal's relaxation began in space group Cmc2_1 with 8 atoms in the primitive cell, and ended within 0.03 Å of the higher symmetry of space group Cmcm.", "The crystal lies 92 meV per atom above another structure of this formula, a measured one (COD 1562112) in space group P4/nmm."]}, "run_times": {"this_property": ["HSE06 single point with band energies (8 atoms, 45 k-points, bands at 4 k-points): 16 s on 16 vCPUs (AMD EPYC).", "HSE06 single point (8 atoms, 36 k-points): 10 s on 16 vCPUs (AMD EPYC).", "HSE06+SOC single point (8 atoms, 36 k-points): 63 s on 16 vCPUs (AMD EPYC).", "Together these used 24 vCPU-minutes."]}}